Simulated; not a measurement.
{"series": "Core levels after a step on α-cristobalite SiO₂(101) with 4.9 single silanols per nm²: first MCl₃ binds at O–H and loses Cl as HCl; and in this step Sb(SiMe₃)₃ binds to the grafted group, whose Cl leaves with one SiMe₃", "what_changes": "the central atom M", "about": "These values are gathered from the members' own records, and the series may have further members that aren't given here. A pair of members is compared in the methods that have both. The methods disagree on it if two put it in opposite orders, each by more than any stated margin, and it's otherwise too close to tell if one is within that margin. Signs are counted likewise. A percentage is null where the mean size is within the margin. Agreement between methods doesn't show that they're right.", "quantities": [{"quantity": "Sb 3d5/2 binding energy from the clean face's vacuum level, in eV", "methods_and_checks": ["Plane-wave PAW DFT in VASP 6.6.1, as the difference of total energies with and without a core hole, corrected on a surface for the hole's periodic images. Each functional takes the same structure, which r²SCAN+rVV10 in our DFT code relaxed, mostly from a learned potential's proposal. Each element's binding energies are tied to one measured line, so the functionals' agreement on their size shows little, and it's their changes between members that test them. The runs have a frozen core, and on our test molecules r²SCAN's 2p shifts of Al, Si, P and S were on average 6 to 7% larger than all-electron PySCF's, by up to 0.6 eV, and some metals' were off by as large a share or more. A small shift whose initial- and final-state parts nearly cancel can be off by a larger one. A member with unlike atoms of an element gives the sort that its note names. Unless the quantity names an element, that atom can be of another element from one member to the next, as the one that binds comes first. Outside metals each face has its own zero, its vacuum level, so a change of binding energy between faces includes that of their potentials, and spectra wouldn't show it as it stands. Members can differ in their site and coverage, and their own records have the known errors."], "members": [{"member": "Bi", "note": "3d5/2 of Sb in C6H18BiClSbSi2, bonded to 2 Si and Bi; its own record has a doubt; its sort is unchecked against measurements. Its energy was slow to settle, probably as electrons drifted into a level that the hole pulls down, so every functional's value may include some or all of that transfer.", "HSE06": 533.21, "PBEsol": 533.23}, {"member": "Ga", "note": "3d5/2 of Sb in C6H18ClGaSbSi2, bonded to Ga and 2 Si; its own record has a doubt; its sort is unchecked against measurements. Its energy was slow to settle, probably as electrons drifted into a level that the hole pulls down, so every functional's value may include some or all of that transfer.", "HSE06": 533.38, "PBEsol": 533.44}, {"member": "In", "note": "3d5/2 of Sb in C6H18ClInSbSi2, bonded to 2 Si and In; its own record has a doubt; its sort is unchecked against measurements. Its energy was slow to settle, probably as electrons drifted into a level that the hole pulls down, so every functional's value may include some or all of that transfer.", "HSE06": 533.62, "PBEsol": 533.68}, {"member": "Sb", "note": "3d5/2 of Sb in C6H18ClSb2Si2, bonded to Cl and Sb, and to O of the surface; its own record has a doubt; its sort is unchecked against measurements. Its energy was slow to settle, probably as electrons drifted into a level that the hole pulls down, so every functional's value may include some or all of that transfer.", "r²SCAN": 535.46, "HSE06": 535.56, "PBEsol": 535.43}]}, {"quantity": "Si 2p3/2 binding energy from the clean face's vacuum level, in eV", "methods_and_checks": ["Plane-wave PAW DFT in VASP 6.6.1, as the difference of total energies with and without a core hole, corrected on a surface for the hole's periodic images. Each functional takes the same structure, which r²SCAN+rVV10 in our DFT code relaxed, mostly from a learned potential's proposal. Each element's binding energies are tied to one measured line, so the functionals' agreement on their size shows little, and it's their changes between members that test them. The runs have a frozen core, and on our test molecules r²SCAN's 2p shifts of Al, Si, P and S were on average 6 to 7% larger than all-electron PySCF's, by up to 0.6 eV, and some metals' were off by as large a share or more. A small shift whose initial- and final-state parts nearly cancel can be off by a larger one. A member with unlike atoms of an element gives the sort that its note names. Unless the quantity names an element, that atom can be of another element from one member to the next, as the one that binds comes first. Outside metals each face has its own zero, its vacuum level, so a change of binding energy between faces includes that of their potentials, and spectra wouldn't show it as it stands. Members can differ in their site and coverage, and their own records have the known errors."], "members": [{"member": "Bi", "note": "2p3/2 of Si in C6H18BiClSbSi2, bonded to 3 C and Sb; its own record has a doubt; its sort is unchecked against measurements. Its energy was slow to settle, probably as electrons drifted into a level that the hole pulls down, so every functional's value may include some or all of that transfer.", "HSE06": 105.42, "PBEsol": 105.45}, {"member": "Ga", "note": "2p3/2 of Si in C6H18ClGaSbSi2, bonded to 3 C and Sb; its own record has a doubt; its sort is unchecked against measurements. Its energy was slow to settle, probably as electrons drifted into a level that the hole pulls down, so every functional's value may include some or all of that transfer.", "HSE06": 105.51, "PBEsol": 105.56}, {"member": "In", "note": "2p3/2 of Si in C6H18ClInSbSi2, bonded to 3 C and Sb; its own record has a doubt; its sort is unchecked against measurements. Its energy was slow to settle, probably as electrons drifted into a level that the hole pulls down, so every functional's value may include some or all of that transfer.", "HSE06": 105.69, "PBEsol": 105.74}, {"member": "Sb", "note": "2p3/2 of Si in C6H18ClSb2Si2, bonded to 3 C and Sb; its own record has a doubt; its sort is unchecked against measurements. Its energy was slow to settle, probably as electrons drifted into a level that the hole pulls down, so every functional's value may include some or all of that transfer.", "HSE06": 105.48, "PBEsol": 105.51}]}, {"quantity": "Cl 2p3/2 binding energy from the clean face's vacuum level, in eV", "methods_and_checks": ["Plane-wave PAW DFT in VASP 6.6.1, as the difference of total energies with and without a core hole, corrected on a surface for the hole's periodic images. Each functional takes the same structure, which r²SCAN+rVV10 in our DFT code relaxed, mostly from a learned potential's proposal. Each element's binding energies are tied to one measured line, so the functionals' agreement on their size shows little, and it's their changes between members that test them. The runs have a frozen core, and on our test molecules r²SCAN's 2p shifts of Al, Si, P and S were on average 6 to 7% larger than all-electron PySCF's, by up to 0.6 eV, and some metals' were off by as large a share or more. A small shift whose initial- and final-state parts nearly cancel can be off by a larger one. A member with unlike atoms of an element gives the sort that its note names. Unless the quantity names an element, that atom can be of another element from one member to the next, as the one that binds comes first. Outside metals each face has its own zero, its vacuum level, so a change of binding energy between faces includes that of their potentials, and spectra wouldn't show it as it stands. Members can differ in their site and coverage, and their own records have the known errors."], "members": [{"member": "Bi", "note": "2p3/2 of Cl in C6H18BiClSbSi2, bonded to Bi; its own record has a doubt; its sort is unchecked against measurements. Its energy was slow to settle, probably as electrons drifted into a level that the hole pulls down, so every functional's value may include some or all of that transfer.", "r²SCAN": 203.98, "HSE06": 203.97, "PBEsol": 204.05}, {"member": "Ga", "note": "2p3/2 of Cl in C6H18ClGaSbSi2, bonded to Ga; its own record has a doubt; its sort is unchecked against measurements. Its energy was slow to settle, probably as electrons drifted into a level that the hole pulls down, so every functional's value may include some or all of that transfer.", "r²SCAN": 204.54, "HSE06": 204.52, "PBEsol": 204.56}, {"member": "In", "note": "2p3/2 of Cl in C6H18ClInSbSi2, bonded to In; its own record has a doubt; its sort is unchecked against measurements. Its energy was slow to settle, probably as electrons drifted into a level that the hole pulls down, so every functional's value may include some or all of that transfer.", "r²SCAN": 204.39, "HSE06": 204.38, "PBEsol": 204.42}, {"member": "Sb", "note": "2p3/2 of Cl in C6H18ClSb2Si2, bonded to Sb; its own record has a doubt; its sort is unchecked against measurements. Its energy was slow to settle, probably as electrons drifted into a level that the hole pulls down, so every functional's value may include some or all of that transfer.", "r²SCAN": 204.3, "HSE06": 204.28, "PBEsol": 204.37}], "agreement": {"margin": 0.1, "all methods": {"on_each_member's_sign": {"agree": 4, "disagree": 0}, "on_each_pair's_order": {"agree": 5, "disagree": 0, "too_close_to_tell": 1}}, "HSE06 against r²SCAN": {"on_each_member's_sign": {"agree": 4, "disagree": 0}, "on_each_pair's_order": {"agree": 5, "disagree": 0, "too_close_to_tell": 1}, "mean_difference": -0.015, "mean_absolute_difference_as_percent_of_the_mean_size": 0.0, "mean_absolute_difference_in_changes_between_members_as_percent_of_their_mean_size": 2.3}, "PBEsol against r²SCAN": {"on_each_member's_sign": {"agree": 4, "disagree": 0}, "on_each_pair's_order": {"agree": 5, "disagree": 0, "too_close_to_tell": 1}, "mean_difference": 0.0475, "mean_absolute_difference_as_percent_of_the_mean_size": 0.0, "mean_absolute_difference_in_changes_between_members_as_percent_of_their_mean_size": 10.7}}}, {"quantity": "C 1s binding energy from the clean face's vacuum level, in eV", "methods_and_checks": ["Plane-wave PAW DFT in VASP 6.6.1, as the difference of total energies with and without a core hole, corrected on a surface for the hole's periodic images. Each functional takes the same structure, which r²SCAN+rVV10 in our DFT code relaxed, mostly from a learned potential's proposal. Each element's binding energies are tied to one measured line, so the functionals' agreement on their size shows little, and it's their changes between members that test them. The runs have a frozen core, and on our test molecules r²SCAN's 2p shifts of Al, Si, P and S were on average 6 to 7% larger than all-electron PySCF's, by up to 0.6 eV, and some metals' were off by as large a share or more. A small shift whose initial- and final-state parts nearly cancel can be off by a larger one. A member with unlike atoms of an element gives the sort that its note names. Unless the quantity names an element, that atom can be of another element from one member to the next, as the one that binds comes first. Outside metals each face has its own zero, its vacuum level, so a change of binding energy between faces includes that of their potentials, and spectra wouldn't show it as it stands. Members can differ in their site and coverage, and their own records have the known errors."], "members": [{"member": "Bi", "note": "1s of C in C6H18BiClSbSi2, bonded to 3 H and Si; its own record has a doubt; its sort is unchecked against measurements. Its energy was slow to settle, probably as electrons drifted into a level that the hole pulls down, so every functional's value may include some or all of that transfer.", "HSE06": 289.46, "PBEsol": 289.48}, {"member": "Ga", "note": "1s of C in C6H18ClGaSbSi2, bonded to 3 H and Si; its own record has a doubt; its sort is unchecked against measurements. Its energy was slow to settle, probably as electrons drifted into a level that the hole pulls down, so every functional's value may include some or all of that transfer.", "HSE06": 289.62, "PBEsol": 289.66}, {"member": "In", "note": "1s of C in C6H18ClInSbSi2, bonded to 3 H and Si; its own record has a doubt; its sort is unchecked against measurements. Its energy was slow to settle, probably as electrons drifted into a level that the hole pulls down, so every functional's value may include some or all of that transfer.", "HSE06": 289.76, "PBEsol": 289.81}, {"member": "Sb", "note": "1s of C in C6H18ClSb2Si2, bonded to 3 H and Si; its own record has a doubt; its sort is unchecked against measurements. Its energy was slow to settle, probably as electrons drifted into a level that the hole pulls down, so every functional's value may include some or all of that transfer.", "HSE06": 289.54, "PBEsol": 289.57}]}, {"quantity": "shift from the substrate's own line, of a surface atom that the species has changed, in eV", "methods_and_checks": ["Plane-wave PAW DFT in VASP 6.6.1, as the difference of total energies with and without a core hole, corrected on a surface for the hole's periodic images. Each functional takes the same structure, which r²SCAN+rVV10 in our DFT code relaxed, mostly from a learned potential's proposal. Each element's binding energies are tied to one measured line, so the functionals' agreement on their size shows little, and it's their changes between members that test them. The runs have a frozen core, and on our test molecules r²SCAN's 2p shifts of Al, Si, P and S were on average 6 to 7% larger than all-electron PySCF's, by up to 0.6 eV, and some metals' were off by as large a share or more. A small shift whose initial- and final-state parts nearly cancel can be off by a larger one. A member with unlike atoms of an element gives the sort that its note names. Unless the quantity names an element, that atom can be of another element from one member to the next, as the one that binds comes first. Outside metals each face has its own zero, its vacuum level, so a change of binding energy between faces includes that of their potentials, and spectra wouldn't show it as it stands. Members can differ in their site and coverage, and their own records have the known errors."], "members": [{"member": "Bi", "note": "1s of surface O bonded to Si, and to Bi of the species; its own record has a doubt; its sort is unchecked against measurements. Its energy was slow to settle, probably as electrons drifted into a level that the hole pulls down, so every functional's value may include some or all of that transfer.", "r²SCAN": -1.7, "HSE06": -1.73, "PBEsol": -1.62}, {"member": "Ga", "note": "1s of surface O bonded to Si, and to Ga of the species; its own record has a doubt; its sort is unchecked against measurements. Its energy was slow to settle, probably as electrons drifted into a level that the hole pulls down, so every functional's value may include some or all of that transfer.", "r²SCAN": -1.53, "HSE06": -1.55, "PBEsol": -1.46}, {"member": "In", "note": "1s of surface O bonded to Si, and to In of the species; its own record has a doubt; its sort is unchecked against measurements. Its energy was slow to settle, probably as electrons drifted into a level that the hole pulls down, so every functional's value may include some or all of that transfer.", "r²SCAN": -1.93, "HSE06": -1.96, "PBEsol": -1.86}, {"member": "Sb", "note": "1s of surface O bonded to Si, and to Sb of the species; its own record has a doubt; its sort is unchecked against measurements. Its energy was slow to settle, probably as electrons drifted into a level that the hole pulls down, so every functional's value may include some or all of that transfer.", "r²SCAN": -1.28, "HSE06": -1.3, "PBEsol": -1.21}], "agreement": {"margin": 0.1, "all methods": {"on_each_member's_sign": {"agree": 4, "disagree": 0}, "on_each_pair's_order": {"agree": 6, "disagree": 0}}, "HSE06 against r²SCAN": {"on_each_member's_sign": {"agree": 4, "disagree": 0}, "on_each_pair's_order": {"agree": 6, "disagree": 0}, "mean_difference": -0.025, "mean_absolute_difference_as_percent_of_the_mean_size": 1.6, "mean_absolute_difference_in_changes_between_members_as_percent_of_their_mean_size": 1.9}, "PBEsol against r²SCAN": {"on_each_member's_sign": {"agree": 4, "disagree": 0}, "on_each_pair's_order": {"agree": 6, "disagree": 0}, "mean_difference": 0.0725, "mean_absolute_difference_as_percent_of_the_mean_size": 4.5, "mean_absolute_difference_in_changes_between_members_as_percent_of_their_mean_size": 1.4}}}]}